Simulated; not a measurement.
{"material": "TiRu on AlAs(110)", "family": "metallic compounds on III–V and II–VI semiconductors", "design": {"semiconductor": "AlAs", "face": "(110)", "contact": "TiRu"}, "name": "TiRu on AlAs(110)", "semiconductor": "AlAs", "semiconductor_face": "(110)", "contact": "TiRu", "contact_structure": "relaxed from COD 1537946", "contact_space_group": "Pm-3m", "spin": "none, so any magnetic order is left out", "terminating_element": null, "segregated_element": null, "method": "Periodic cells of alternating semiconductor and contact, each with two interfaces and its own orientation of the contact, which takes the strain. The learned potential PET-MAD chose each cell's endings and arrangement. Our DFT code then relaxed all but the semiconductor's middle in r²SCAN (PAW, 480 eV). A barrier joins r²SCAN's Fermi level to the bulk's HSE06 band edges through the electrostatic potential in that middle, with spin–orbit coupling in the valence edge. It and the interface energy are means of the cell's two interfaces. The interface energy is against the bulk semiconductor and the strained contact, whose strain energy is the learned potential's, at the chemical potentials given, which are in the middle of any range that is left free, and against the pure element for any added atoms. That with no reservoir has each cell at the potentials that favour it least, of those that the two crystals allow. A relaxation has settled once its forces are under 0.12 eV/Å and the next step promises under 0.03 eV, or once they are under 0.35 eV/Å and two steps have gained under 0.03 eV.", "check_against_measurements": {"summary": "This method failed its comparison with measurements on such contacts. Against 47 published barriers of cleanly laid contacts on III–V crystals, nearly all pure metals and two on an antimony-covered face, it was 0.30 eV off (root mean square), and 0.19 eV too low on average. The difference between two contacts on one crystal was 0.22 eV off, which is worse than the 0.17 eV of predicting none, though the difference between two semiconductors under one metal did beat that. These compounds, the ordered alloys and interface energies are unchecked. So these values are this method's, and aren't known to be a real contact's.", "properties": {}}, "notes": ["arsenic's chemical potential is against its layers as r²SCAN relaxed them, which lie much further apart than in grey arsenic", "every interface is clean and at 0 K; the search lets the outer 3 to 4 Å of each crystal mix, which for a reactive metal can take up most or all of the contact, as that may be only 11 Å thick", "the search is short and can miss the lowest arrangement, and the barriers have no image lowering or band bending", "the k-mesh is shifted to leave out the zone's centre, so states at a band's very edge aren't sampled; a negative barrier means that the Fermi level lies in the band, and its size is rough", "VASP supplied the band edges' small steps from the k-mesh to the true extrema, and the spin–orbit shift"], "electron_barrier_eV": 0.89, "hole_barrier_eV": 1.1, "hse06_band_gap_eV": 1.99, "interface_energy_J_per_m2": 1.41, "interface_energy_with_no_reservoir_J_per_m2": 2.17, "values_are": "means over the cells", "cells_without_a_result": 0, "barrier_standard_error_eV": 0.17, "barrier_standard_error_is": "from the difference between a cell's two interfaces", "chemical_potentials_against_the_elements_eV": {"Al": -0.63, "As": -0.63, "Ti": -0.85, "Ru": -0.85}, "cells": [{"contact_face": "(100)", "contact_strains_percent": [3.5, -2.4], "area_angstrom2": 113.9, "formula": "Al77As75Ru60Ti49", "electron_barrier_eV": 1.0, "hole_barrier_eV": 0.99, "interface_energy_J_per_m2": 1.38, "rough_electron_barriers_at_the_semiconductors_upper_and_lower_faces_from_the_field_in_its_middle_eV": [0.67, 1.34], "k_mesh": [4, 2, 1], "largest_force_eV_per_angstrom": 0.095, "relaxation_settled": true, "thickest_mixed_layer_angstrom": 0.3, "contact_atoms": 109, "contact_atoms_over_3.6_angstrom_from_the_semiconductors": 61, "structure_from_the_learned_potential": {"lattice_angstrom": [[-8.028, 5.676, 0.0], [-4.014, -11.353, 0.0], [3.79, 1.93, 43.65]], "species": ["Ru", "Ru", "Ru", "Ru", "Ru", "Ru", "Ru", "Ru", "Ru", "Ru", "Ru", "Ru", "Ti", "Ti", "Ti", "Ti", "Ti", "Ti", "Ti", "Ti", "Ti", "Ti", "Ti", "Ti", "Ru", "Ru", "Ru", "Ru", "Ru", "Ru", "Ru", "Ru", "Ru", "Ru", "Ru", "Ru", "As", "As", "Al", "Al", "Al", "Al", "Al", "As", "Al", "As", "As", "Al", "As", "As", "Al", "Al", "Al", "As", "As", "As", "Al", "As", "As", "As", "As", "Al", "Al", "As", "Al", "Al", "Al", "Al", "Al", "Al", "Al", "Al", "As", "As", "As", "As", "As", "Al", "As", "Al", "As", "Al", "As", "Al", "As", "Al", "As", "Al", "As", "Al", "As", "Al", "As", "Al", "As", "Al", "As", "Al", "As", "Al", "As", "Al", "As", "Al", "As", "Al", "As", "Al", "As", "Al", "As", "Al", "As", "Al", "As", "Al", "As", "Al", "As", "Al", "As", "Al", "As", "Al", "As", "Al", "As", "Al", "As", "Al", "As", "Al", "As", "Al", "As", "Al", "As", "Al", "As", "Al", "As", "Al", "As", "Al", "As", "Al", "As", "As", "As", "As", "As", "As", "Al", "Al", "Al", "Al", "Al", "Al", "Al", "Al", "Al", "As", "Al", "As", "As", "As", "As", "As", "As", "Al", "Al", "Al", "As", "As", "Al", "As", "Al", "Ti", "As", "Al", "As", "As", "Al", "Al", "Al", "As", "Al", "Al", "As", "Ru", "Ru", "Ru", "Ru", "Ru", "Ru", "Ru", "Ru", "Ru", "Ru", "Ru", "Ru", "Ti", "Ti", "Ti", "Ti", "Ti", "Ti", "Ti", "Ti", "Ti", "Ti", "Ti", "Ti", "Ru", "Ru", "Ru", "Ru", "Ru", "Ru", "Ru", "Ru", "Ru", "Ru", "Ru", "Ru", "Ti", "Ti", "Ti", "Ti", "Ti", "Ti", "Ti", "Ti", "Ti", "Ti", "Ti", "Ti", "Ru", "Ru", "Ru", "Ru", "Ru", "Ru", "Ru", "Ru", "Ru", "Ru", "Ru", "Ru", "Ti", "Ti", "Ti", "Ti", "Ti", "Ti", "Ti", "Ti", "Ti", "Ti", "Ti", "Ti"], "cartesian_positions_angstrom": [[-5.789, -7.393, -18.756], [-8.794, -6.45, -18.742], [-3.77, -1.721, -18.743], [-8.784, 3.014, -18.744], [-11.802, -5.502, -18.739], [-10.801, -2.661, -18.744], [-9.784, 0.168, -18.743], [-6.771, -0.777, -18.733], [-2.777, 1.119, -18.731], [-7.788, -3.614, -18.729], [-4.773, -4.564, -18.731], [-5.778, 2.064, -18.716], [-2.756, -3.612, -17.217], [-5.755, -2.679, -17.213], [-9.822, -4.554, -17.197], [-4.783, -9.282, -17.202], [-3.774, -6.457, -17.194], [-8.786, -1.728, -17.185], [-6.802, -5.509, -17.181], [-7.776, 1.121, -17.182], [-1.767, -0.766, -17.173], [-4.774, 0.172, -17.161], [-6.779, 3.969, -17.158], [-7.801, -8.327, -17.158], [-5.76, -7.44, -15.743], [-8.8, 2.978, -15.722], [-3.738, -1.806, -15.711], [-8.877, -6.378, -15.69], [-6.715, -0.793, -15.702], [-9.776, 0.219, -15.701], [-11.799, -5.401, -15.683], [-10.777, -2.684, -15.683], [-2.776, 1.119, -15.668], [-7.786, -3.624, -15.667], [-4.756, -4.554, -15.652], [-5.802, 2.047, -15.623], [-5.876, -2.745, -14.328], [-2.718, -3.64, -14.273], [-8.75, -1.598, -14.283], [-6.728, -5.612, -14.272], [-3.745, -6.451, -14.274], [-7.932, -8.312, -14.267], [-1.705, -0.735, -14.258], [-4.959, -9.276, -14.242], [-6.869, 3.95, -14.244], [-7.69, 1.094, -14.23], [-9.726, -4.442, -14.188], [-4.59, 0.092, -14.2], [-7.503, -6.888, -12.244], [-8.298, 4.379, -12.229], [-2.247, -2.719, -11.954], [-9.944, -3.115, -11.896], [-5.633, -8.428, -11.906], [-4.114, -1.054, -11.938], [-3.662, -7.074, -11.893], [-8.135, -1.531, -11.884], [-5.982, -2.588, -11.827], [-6.077, 1.67, -10.271], [-5.978, -4.283, -10.045], [-1.981, 1.439, -10.006], [-2.013, -4.173, -10.007], [-7.964, 0.154, -10.043], [-8.099, 5.582, -10.053], [-10.03, -4.487, -9.945], [-7.957, -5.79, -10.048], [-3.932, -5.638, -9.954], [-4.161, 0.258, -9.909], [-6.046, 2.761, -8.108], [-9.996, -2.868, -8.039], [-6.022, -2.811, -8.025], [-5.988, -8.502, -8.003], [-2.029, -2.78, -7.988], [-8.032, -1.389, -8.077], [-4.033, -1.366, -8.04], [-8.02, -7.148, -8.02], [-8.03, 4.238, -8.011], [-3.972, -7.111, -8.011], [-4.014, 0.0, -6.021], [-6.021, -4.257, -6.021], [-8.028, -5.676, -6.021], [-6.021, 1.419, -6.021], [0.0, 0.0, -6.021], [-2.007, -4.257, -6.021], [-4.014, -5.676, -6.021], [-6.021, -9.934, -6.021], [-8.028, 0.0, -6.021], [-10.034, -4.257, -6.021], [-6.021, -8.514, -4.014], [-4.014, -1.419, -4.014], [-6.021, -2.838, -4.014], [-8.028, -7.095, -4.014], [-10.034, -2.838, -4.014], [-8.028, 4.257, -4.014], [-2.007, -2.838, -4.014], [-4.014, -7.095, -4.014], [-6.021, 2.838, -4.014], [-8.028, -1.419, -4.014], [-4.014, -5.676, -2.007], [-2.007, 1.419, -2.007], [-4.014, 0.0, -2.007], [-6.021, -4.257, -2.007], [-8.028, 0.0, -2.007], [-10.034, -4.257, -2.007], [0.0, 0.0, -2.007], [-2.007, -4.257, -2.007], [-8.028, -5.676, -2.007], [-6.021, 1.419, -2.007], [-2.007, -2.838, 0.0], [-4.014, -7.095, 0.0], [-6.021, -8.514, 0.0], [-4.014, -1.419, 0.0], [-6.021, 2.838, 0.0], [-8.028, -1.419, 0.0], [-10.034, -2.838, 0.0], [-8.028, 4.257, 0.0], [-6.021, -2.838, 0.0], [-8.028, -7.095, 0.0], [0.0, 0.0, 2.007], [-2.007, -4.257, 2.007], [-4.014, -5.676, 2.007], [-2.007, 1.419, 2.007], [-8.028, -5.676, 2.007], [-6.021, 1.419, 2.007], [-8.028, 0.0, 2.007], [-10.034, -4.257, 2.007], [-4.014, 0.0, 2.007], [-6.021, -4.257, 2.007], [-10.034, -2.838, 4.014], [-8.028, 4.257, 4.014], [-2.007, -2.838, 4.014], [-4.014, -7.095, 4.014], [-6.021, -2.838, 4.014], [-8.028, -7.095, 4.014], [-6.021, 2.838, 4.014], [-8.028, -1.419, 4.014], [-6.021, -8.514, 4.014], [-4.014, -1.419, 4.014], [-8.028, 0.0, 6.021], [-10.034, -4.257, 6.021], [0.0, 0.0, 6.021], [-2.007, -4.257, 6.021], [-4.014, 0.0, 6.021], [-6.021, -4.257, 6.021], [-8.028, -5.676, 6.021], [-6.021, 1.419, 6.021], [-4.014, -5.676, 6.021], [-2.007, 1.419, 6.021], [-8.041, 4.209, 7.993], [-3.991, -7.103, 8.015], [-4.049, -1.397, 8.034], [-8.006, -7.142, 8.032], [-8.035, -1.391, 8.071], [-2.043, -2.808, 7.984], [-5.98, -8.521, 8.001], [-10.017, -2.853, 8.019], [-6.042, -2.838, 8.036], [-6.034, 2.815, 8.074], [-4.03, 0.136, 9.94], [-3.995, -5.666, 9.98], [-8.04, 5.554, 10.004], [-7.974, -5.734, 10.022], [-10.044, -4.446, 9.934], [-8.103, 0.039, 10.084], [-1.942, 1.394, 9.994], [-2.062, -4.203, 10.01], [-5.992, -4.255, 10.095], [-6.07, 1.468, 10.199], [-8.222, -1.569, 11.917], [-3.838, -7.095, 11.924], [-6.013, -2.57, 11.91], [-5.809, -8.473, 11.918], [-10.079, -3.123, 11.928], [-4.032, -1.059, 12.021], [-8.134, 4.182, 12.063], [-2.214, -2.836, 12.016], [-7.823, -7.045, 12.13], [-6.053, 2.62, 12.455], [-1.967, -0.808, 14.138], [-8.019, 1.1, 14.215], [-4.803, 0.115, 14.235], [-9.913, -4.412, 14.209], [-5.229, -9.332, 14.237], [-6.995, -5.633, 14.3], [-8.955, -1.59, 14.311], [-3.961, -6.456, 14.31], [-2.943, -3.601, 14.292], [-7.124, 4.21, 14.367], [-7.973, -8.248, 14.37], [-6.067, -2.71, 14.373], [-6.013, 2.125, 15.361], [-4.98, -4.542, 15.677], [-7.982, -3.59, 15.684], [-1.01, -2.619, 15.702], [-6.929, -0.734, 15.71], [-10.977, -2.673, 15.722], [-9.991, 0.247, 15.717], [-2.994, 1.11, 15.732], [-4.077, -11.047, 15.75], [-3.952, -1.767, 15.751], [-9.078, -6.336, 15.756], [-5.966, -7.428, 15.771], [-5.008, 0.212, 17.179], [-7.982, 1.154, 17.182], [-7.001, 4.0, 17.195], [-9.006, -1.696, 17.205], [-7.002, -5.482, 17.208], [-4.019, 3.055, 17.205], [-3.982, -6.432, 17.223], [-10.032, -4.512, 17.245], [-5.983, -2.649, 17.247], [-1.996, -0.733, 17.252], [-2.982, -3.596, 17.244], [-5.011, -9.239, 17.255], [-8.004, -3.58, 18.754], [-6.996, -0.736, 18.744], [-9.005, 3.042, 18.755], [-4.992, -4.534, 18.757], [-10.0, 0.201, 18.755], [-4.003, -1.688, 18.772], [-12.019, -5.468, 18.777], [-3.005, 1.152, 18.774], [-6.006, 2.1, 18.694], [-11.021, -2.627, 18.775], [-9.016, -6.418, 18.775], [-6.009, -7.361, 18.785], [-10.018, -4.522, 20.317], [-7.008, -5.471, 20.309], [-3.994, -6.417, 20.312], [-7.006, 3.992, 20.291], [-8.006, -8.308, 20.299], [-5.004, -9.253, 20.323], [-8.012, 1.153, 20.285], [-4.998, 0.206, 20.289], [-1.991, -0.739, 20.314], [-9.007, -1.685, 20.298], [-5.999, -2.633, 20.307], [-2.988, -3.579, 20.309], [-11.021, -2.63, 21.846], [-8.009, -3.577, 21.839], [-4.998, -4.524, 21.84], [-12.021, -5.471, 21.841], [-9.013, -6.415, 21.838], [-6.005, -7.361, 21.852], [-9.013, 3.044, 21.835], [-6.001, 2.098, 21.819], [-2.991, 1.152, 21.843], [-10.014, 0.207, 21.829], [-7.006, -0.738, 21.827], [-3.998, -1.684, 21.84], [-10.017, -4.521, 23.381], [-7.007, -5.469, 23.384], [-3.997, -6.414, 23.385], [-7.002, 3.992, 23.362], [-8.006, -8.306, 23.376], [-5.0, -9.251, 23.388], [-8.011, 1.153, 23.362], [-4.996, 0.209, 23.369], [-1.988, -0.738, 23.373], [-9.019, -1.682, 23.367], [-6.005, -2.628, 23.37], [-2.994, -3.577, 23.374]]}, "structure_relaxed_in_r2scan": {"lattice_angstrom": [[-8.028, 5.676, 0.0], [-4.014, -11.353, 0.0], [3.79, 1.934, 43.625]], "species": ["Ru", "Ru", "Ru", "Ru", "Ru", "Ru", "Ru", "Ru", "Ru", "Ru", "Ru", "Ru", "Ti", "Ti", "Ti", "Ti", "Ti", "Ti", "Ti", "Ti", "Ti", "Ti", "Ti", "Ti", "Ru", "Ru", "Ru", "Ru", "Ru", "Ru", "Ru", "Ru", "Ru", "Ru", "Ru", "Ru", "As", "As", "Al", "Al", "Al", "Al", "Al", "As", "Al", "As", "As", "Al", "As", "As", "Al", "Al", "Al", "As", "As", "As", "Al", "As", "As", "As", "As", "Al", "Al", "As", "Al", "Al", "Al", "Al", "Al", "Al", "Al", "Al", "As", "As", "As", "As", "As", "Al", "As", "Al", "As", "Al", "As", "Al", "As", "Al", "As", "Al", "As", "Al", "As", "Al", "As", "Al", "As", "Al", "As", "Al", "As", "Al", "As", "Al", "As", "Al", "As", "Al", "As", "Al", "As", "Al", "As", "Al", "As", "Al", "As", "Al", "As", "Al", "As", "Al", "As", "Al", "As", "Al", "As", "Al", "As", "Al", "As", "Al", "As", "Al", "As", "Al", "As", "Al", "As", "Al", "As", "Al", "As", "Al", "As", "Al", "As", "Al", "As", "As", "As", "As", "As", "As", "Al", "Al", "Al", "Al", "Al", "Al", "Al", "Al", "Al", "As", "Al", "As", "As", "As", "As", "As", "As", "Al", "Al", "Al", "As", "As", "Al", "As", "Al", "Ti", "As", "Al", "As", "As", "Al", "Al", "Al", "As", "Al", "Al", "As", "Ru", "Ru", "Ru", "Ru", "Ru", "Ru", "Ru", "Ru", "Ru", "Ru", "Ru", "Ru", "Ti", "Ti", "Ti", "Ti", "Ti", "Ti", "Ti", "Ti", "Ti", "Ti", "Ti", "Ti", "Ru", "Ru", "Ru", "Ru", "Ru", "Ru", "Ru", "Ru", "Ru", "Ru", "Ru", "Ru", "Ti", "Ti", "Ti", "Ti", "Ti", "Ti", "Ti", "Ti", "Ti", "Ti", "Ti", "Ti", "Ru", "Ru", "Ru", "Ru", "Ru", "Ru", "Ru", "Ru", "Ru", "Ru", "Ru", "Ru", "Ti", "Ti", "Ti", "Ti", "Ti", "Ti", "Ti", "Ti", "Ti", "Ti", "Ti", "Ti"], "cartesian_positions_angstrom": [[-5.783, -7.397, -18.755], [-8.785, -6.46, -18.732], [-3.769, -1.722, -18.753], [-8.783, 3.003, -18.751], [-11.797, -5.517, -18.742], [-10.796, -2.672, -18.744], [-9.783, 0.159, -18.765], [-6.776, -0.783, -18.752], [-2.77, 1.118, -18.738], [-7.781, -3.621, -18.74], [-4.77, -4.569, -18.748], [-5.775, 2.056, -18.733], [-2.76, -3.613, -17.226], [-5.751, -2.675, -17.212], [-9.817, -4.575, -17.199], [-4.765, -9.3, -17.206], [-3.764, -6.46, -17.216], [-8.78, -1.738, -17.21], [-6.795, -5.516, -17.199], [-7.776, 1.103, -17.19], [-1.758, -0.775, -17.196], [-4.767, 0.171, -17.192], [-6.786, 3.94, -17.183], [-7.794, -8.332, -17.187], [-5.741, -7.45, -15.744], [-8.812, 2.943, -15.72], [-3.751, -1.813, -15.703], [-8.895, -6.372, -15.671], [-6.727, -0.787, -15.708], [-9.784, 0.217, -15.718], [-11.778, -5.41, -15.68], [-10.783, -2.709, -15.672], [-2.759, 1.125, -15.674], [-7.799, -3.634, -15.671], [-4.746, -4.549, -15.654], [-5.81, 2.039, -15.642], [-5.899, -2.737, -14.314], [-2.725, -3.676, -14.237], [-8.76, -1.583, -14.277], [-6.689, -5.617, -14.264], [-3.738, -6.445, -14.259], [-7.933, -8.347, -14.274], [-1.715, -0.736, -14.272], [-4.965, -9.271, -14.209], [-6.88, 3.9, -14.241], [-7.684, 1.09, -14.185], [-9.674, -4.422, -14.13], [-4.616, 0.116, -14.193], [-7.517, -6.88, -12.27], [-8.298, 4.388, -12.249], [-2.236, -2.726, -11.952], [-9.951, -3.105, -11.869], [-5.628, -8.409, -11.898], [-4.107, -1.053, -11.952], [-3.657, -7.051, -11.881], [-8.135, -1.53, -11.878], [-5.979, -2.59, -11.826], [-6.079, 1.673, -10.264], [-5.984, -4.282, -10.046], [-1.986, 1.448, -10.005], [-2.01, -4.167, -9.996], [-7.969, 0.154, -10.044], [-8.11, 5.585, -10.06], [-10.039, -4.494, -9.932], [-7.962, -5.788, -10.051], [-3.934, -5.628, -9.941], [-4.157, 0.256, -9.917], [-6.048, 2.767, -8.108], [-9.999, -2.867, -8.043], [-6.024, -2.811, -8.032], [-5.988, -8.499, -8.007], [-2.026, -2.777, -7.988], [-8.033, -1.385, -8.071], [-4.032, -1.366, -8.038], [-8.023, -7.145, -8.015], [-8.029, 4.243, -8.007], [-3.974, -7.109, -7.999], [-4.014, 0.0, -6.021], [-6.021, -4.257, -6.021], [-8.028, -5.676, -6.021], [-6.021, 1.419, -6.021], [0.0, 0.0, -6.021], [-2.007, -4.257, -6.021], [-4.014, -5.676, -6.021], [-6.021, -9.934, -6.021], [-8.028, 0.0, -6.021], [-10.034, -4.257, -6.021], [-6.021, -8.514, -4.014], [-4.014, -1.419, -4.014], [-6.021, -2.838, -4.014], [-8.028, -7.095, -4.014], [-10.034, -2.838, -4.014], [-8.028, 4.257, -4.014], [-2.007, -2.838, -4.014], [-4.014, -7.095, -4.014], [-6.021, 2.838, -4.014], [-8.028, -1.419, -4.014], [-4.014, -5.676, -2.007], [-2.007, 1.419, -2.007], [-4.014, 0.0, -2.007], [-6.021, -4.257, -2.007], [-8.028, 0.0, -2.007], [-10.034, -4.257, -2.007], [0.0, 0.0, -2.007], [-2.007, -4.257, -2.007], [-8.028, -5.676, -2.007], [-6.021, 1.419, -2.007], [-2.007, -2.838, 0.0], [-4.014, -7.095, 0.0], [-6.021, -8.514, 0.0], [-4.014, -1.419, 0.0], [-6.021, 2.838, 0.0], [-8.028, -1.419, 0.0], [-10.034, -2.838, 0.0], [-8.028, 4.257, 0.0], [-6.021, -2.838, 0.0], [-8.028, -7.095, 0.0], [0.0, 0.0, 2.007], [-2.007, -4.257, 2.007], [-4.014, -5.676, 2.007], [-2.007, 1.419, 2.007], [-8.028, -5.676, 2.007], [-6.021, 1.419, 2.007], [-8.028, 0.0, 2.007], [-10.034, -4.257, 2.007], [-4.014, 0.0, 2.007], [-6.021, -4.257, 2.007], [-10.034, -2.838, 4.014], [-8.028, 4.257, 4.014], [-2.007, -2.838, 4.014], [-4.014, -7.095, 4.014], [-6.021, -2.838, 4.014], [-8.028, -7.095, 4.014], [-6.021, 2.838, 4.014], [-8.028, -1.419, 4.014], [-6.021, -8.514, 4.014], [-4.014, -1.419, 4.014], [-8.028, 0.0, 6.021], [-10.034, -4.257, 6.021], [0.0, 0.0, 6.021], [-2.007, -4.257, 6.021], [-4.014, 0.0, 6.021], [-6.021, -4.257, 6.021], [-8.028, -5.676, 6.021], [-6.021, 1.419, 6.021], [-4.014, -5.676, 6.021], [-2.007, 1.419, 6.021], [-8.043, 4.22, 7.995], [-3.99, -7.102, 8.005], [-4.046, -1.389, 8.034], [-8.007, -7.137, 8.026], [-8.033, -1.391, 8.063], [-2.04, -2.802, 7.983], [-5.98, -8.516, 8.002], [-10.016, -2.857, 8.029], [-6.039, -2.838, 8.046], [-6.036, 2.82, 8.08], [-4.019, 0.142, 9.957], [-4.002, -5.659, 9.972], [-8.049, 5.565, 10.019], [-7.973, -5.744, 10.032], [-10.041, -4.452, 9.928], [-8.096, 0.031, 10.091], [-1.94, 1.418, 9.995], [-2.057, -4.21, 9.984], [-6.001, -4.245, 10.104], [-6.068, 1.476, 10.2], [-8.215, -1.574, 11.92], [-3.81, -7.072, 11.915], [-5.994, -2.569, 11.933], [-5.773, -8.449, 11.927], [-10.078, -3.126, 11.922], [-4.008, -1.058, 12.036], [-8.148, 4.178, 12.079], [-2.199, -2.874, 11.995], [-7.799, -7.034, 12.155], [-6.128, 2.528, 12.516], [-1.945, -0.816, 14.104], [-8.038, 1.092, 14.188], [-4.808, 0.111, 14.255], [-9.871, -4.424, 14.165], [-5.195, -9.344, 14.236], [-6.969, -5.63, 14.282], [-8.976, -1.571, 14.314], [-3.954, -6.442, 14.3], [-2.95, -3.577, 14.284], [-7.128, 4.226, 14.389], [-7.98, -8.242, 14.395], [-6.062, -2.679, 14.387], [-6.043, 2.122, 15.346], [-4.983, -4.537, 15.658], [-7.994, -3.599, 15.654], [-1.015, -2.615, 15.702], [-6.953, -0.718, 15.704], [-10.972, -2.684, 15.682], [-9.984, 0.275, 15.703], [-2.987, 1.116, 15.714], [-4.095, -11.05, 15.746], [-3.967, -1.767, 15.737], [-9.086, -6.335, 15.742], [-5.962, -7.424, 15.753], [-5.01, 0.221, 17.22], [-7.982, 1.162, 17.205], [-7.001, 3.989, 17.242], [-8.999, -1.699, 17.244], [-7.005, -5.481, 17.242], [-4.018, 3.053, 17.252], [-3.982, -6.428, 17.249], [-10.042, -4.519, 17.249], [-5.98, -2.644, 17.257], [-1.991, -0.731, 17.287], [-2.985, -3.591, 17.264], [-4.998, -9.238, 17.27], [-8.003, -3.58, 18.766], [-7.0, -0.737, 18.763], [-9.002, 3.039, 18.772], [-4.99, -4.528, 18.776], [-9.998, 0.202, 18.762], [-4.002, -1.681, 18.778], [-12.012, -5.473, 18.784], [-3.0, 1.158, 18.771], [-6.002, 2.098, 18.732], [-11.02, -2.627, 18.779], [-9.009, -6.419, 18.775], [-6.008, -7.356, 18.784], [-10.01, -4.524, 20.308], [-7.002, -5.47, 20.309], [-3.991, -6.414, 20.31], [-7.003, 3.992, 20.301], [-8.004, -8.304, 20.306], [-5.0, -9.251, 20.315], [-8.007, 1.149, 20.291], [-4.994, 0.205, 20.295], [-1.986, -0.74, 20.316], [-9.008, -1.683, 20.302], [-6.0, -2.628, 20.308], [-2.985, -3.578, 20.308], [-11.016, -2.629, 21.832], [-8.006, -3.575, 21.83], [-4.998, -4.522, 21.834], [-12.02, -5.47, 21.83], [-9.009, -6.414, 21.828], [-6.001, -7.359, 21.836], [-9.008, 3.043, 21.828], [-6.0, 2.098, 21.81], [-2.991, 1.154, 21.827], [-10.01, 0.207, 21.822], [-7.0, -0.739, 21.826], [-3.992, -1.684, 21.831], [-10.017, -4.523, 23.365], [-7.005, -5.471, 23.371], [-3.992, -6.415, 23.37], [-7.001, 3.989, 23.353], [-8.004, -8.31, 23.363], [-4.998, -9.251, 23.369], [-8.007, 1.152, 23.352], [-4.993, 0.208, 23.355], [-1.987, -0.739, 23.362], [-9.014, -1.683, 23.36], [-5.996, -2.628, 23.365], [-2.985, -3.578, 23.364]]}}, {"contact_face": "(100)", "contact_strains_percent": [6.9, 0.8], "area_angstrom2": 91.1, "formula": "Al54As52Ru45Ti36", "electron_barrier_eV": 0.78, "hole_barrier_eV": 1.22, "interface_energy_J_per_m2": 1.44, "k_mesh": [4, 4, 1], "largest_force_eV_per_angstrom": 0.115, "relaxation_settled": true, "thickest_mixed_layer_angstrom": 0.0, "contact_atoms": 81, "contact_atoms_over_3.6_angstrom_from_the_semiconductors": 45, "structure_from_the_learned_potential": {"lattice_angstrom": [[8.028, 5.676, 0.0], [-8.028, 5.676, 0.0], [0.873, 1.277, 39.588]], "species": ["Ru", "Ru", "Ru", "Ru", "Ru", "Ru", "Ru", "Ru", "Ru", "Ti", "Ti", "Ti", "Ti", "Ti", "Ti", "Ti", "Ti", "Ti", "Ru", "Ru", "Ru", "Ru", "Ru", "Ru", "Ru", "Ru", "Ru", "Al", "Al", "As", "Al", "Al", "Al", "As", "As", "As", "As", "As", "As", "As", "Al", "Al", "Al", "Al", "Al", "Al", "Al", "Al", "As", "As", "As", "As", "Al", "As", "Al", "As", "Al", "As", "Al", "As", "Al", "As", "Al", "As", "Al", "As", "Al", "As", "Al", "As", "Al", "As", "Al", "As", "Al", "As", "Al", "As", "Al", "As", "Al", "As", "Al", "As", "Al", "As", "Al", "As", "Al", "As", "Al", "As", "Al", "As", "Al", "As", "Al", "As", "Al", "As", "Al", "As", "Al", "As", "Al", "As", "Al", "As", "As", "As", "As", "As", "Al", "Al", "Al", "Al", "Al", "Al", "Al", "Al", "As", "As", "As", "As", "As", "As", "As", "Al", "Al", "Al", "As", "Al", "Al", "Ru", "Ru", "Ru", "Ru", "Ru", "Ru", "Ru", "Ru", "Ru", "Ti", "Ti", "Ti", "Ti", "Ti", "Ti", "Ti", "Ti", "Ti", "Ru", "Ru", "Ru", "Ru", "Ru", "Ru", "Ru", "Ru", "Ru", "Ti", "Ti", "Ti", "Ti", "Ti", "Ti", "Ti", "Ti", "Ti", "Ru", "Ru", "Ru", "Ru", "Ru", "Ru", "Ru", "Ru", "Ru", "Ti", "Ti", "Ti", "Ti", "Ti", "Ti", "Ti", "Ti", "Ti"], "cartesian_positions_angstrom": [[-4.743, 6.641, -16.772], [-0.288, 7.277, -16.737], [0.599, 2.852, -16.761], [-2.963, 9.163, -16.736], [2.383, 5.378, -16.732], [4.171, 7.9, -16.739], [-2.071, 4.749, -16.739], [6.845, 6.01, -16.74], [1.498, 9.795, -16.738], [-6.973, 6.325, -15.266], [-2.505, 6.958, -15.23], [0.136, 5.09, -15.225], [2.833, 3.172, -15.226], [-1.635, 2.547, -15.231], [1.933, 7.589, -15.222], [4.605, 5.701, -15.226], [-4.284, 4.428, -15.238], [-0.743, 9.482, -15.178], [-0.261, 7.284, -13.742], [-4.689, 6.557, -13.797], [-3.0, 9.209, -13.719], [0.546, 2.897, -13.766], [6.802, 5.97, -13.735], [1.53, 9.814, -13.721], [4.165, 7.908, -13.728], [2.348, 5.346, -13.712], [-2.066, 4.742, -13.705], [-6.987, 6.423, -12.489], [-2.511, 7.083, -12.394], [4.494, 5.647, -12.43], [1.951, 7.643, -12.372], [2.799, 2.949, -12.4], [-1.615, 2.474, -12.342], [0.13, 5.008, -12.379], [-4.26, 4.463, -12.332], [-0.558, 9.62, -12.245], [-5.944, 7.152, -10.16], [-2.071, 6.921, -9.975], [2.012, 7.138, -9.974], [-1.875, 1.636, -9.976], [-4.076, 5.53, -10.005], [4.134, 5.927, -9.96], [0.037, 5.689, -9.974], [-0.121, 11.278, -10.102], [-2.038, 8.485, -8.061], [2.008, 2.818, -8.048], [1.976, 8.527, -7.989], [-1.971, 2.905, -7.942], [4.025, 4.269, -8.114], [-0.026, 9.924, -8.055], [0.043, 4.255, -8.007], [-4.041, 4.205, -7.978], [-4.014, 5.676, -6.021], [2.007, 7.095, -6.021], [0.0, 0.0, -6.021], [-2.007, 7.095, -6.021], [0.0, 5.676, -6.021], [-2.007, 1.419, -6.021], [4.014, 5.676, -6.021], [2.007, 1.419, -6.021], [-2.007, 8.514, -4.014], [-4.014, 4.257, -4.014], [2.007, 2.838, -4.014], [0.0, 9.934, -4.014], [2.007, 8.514, -4.014], [0.0, 4.257, -4.014], [-2.007, 2.838, -4.014], [4.014, 4.257, -4.014], [0.0, 0.0, -2.007], [-2.007, 7.095, -2.007], [4.014, 5.676, -2.007], [2.007, 1.419, -2.007], [-4.014, 5.676, -2.007], [2.007, 7.095, -2.007], [0.0, 5.676, -2.007], [-2.007, 1.419, -2.007], [2.007, 2.838, 0.0], [0.0, 9.934, 0.0], [-2.007, 2.838, 0.0], [4.014, 4.257, 0.0], [-2.007, 8.514, 0.0], [-4.014, 4.257, 0.0], [2.007, 8.514, 0.0], [0.0, 4.257, 0.0], [4.014, 5.676, 2.007], [2.007, 1.419, 2.007], [0.0, 5.676, 2.007], [-2.007, 1.419, 2.007], [0.0, 0.0, 2.007], [-2.007, 7.095, 2.007], [-4.014, 5.676, 2.007], [2.007, 7.095, 2.007], [-2.007, 2.838, 4.014], [4.014, 4.257, 4.014], [2.007, 8.514, 4.014], [0.0, 4.257, 4.014], [2.007, 2.838, 4.014], [0.0, 9.934, 4.014], [-2.007, 8.514, 4.014], [-4.014, 4.257, 4.014], [0.0, 5.676, 6.021], [-2.007, 1.419, 6.021], [-4.014, 5.676, 6.021], [2.007, 7.095, 6.021], [4.014, 5.676, 6.021], [2.007, 1.419, 6.021], [0.0, 0.0, 6.021], [-2.007, 7.095, 6.021], [3.981, 4.205, 7.979], [0.04, 9.929, 8.004], [-0.032, 4.247, 8.055], [-4.006, 4.267, 8.111], [-1.976, 8.582, 7.941], [1.97, 2.851, 7.988], [2.005, 8.495, 8.047], [-2.042, 2.806, 8.062], [-0.127, 5.6, 10.1], [0.032, 11.363, 9.971], [-3.901, 5.927, 9.955], [3.948, 5.532, 10.005], [-1.881, 7.311, 9.974], [-6.022, 7.137, 9.973], [5.955, 6.919, 9.977], [2.078, 7.148, 10.159], [-0.564, 3.946, 12.246], [3.755, 4.466, 12.33], [0.12, 10.686, 12.376], [-1.622, 8.152, 12.34], [2.789, 8.626, 12.399], [1.946, 1.966, 12.371], [-3.55, 5.648, 12.426], [5.51, 7.088, 12.394], [1.029, 6.424, 12.49], [5.954, 4.746, 13.71], [-5.69, 5.349, 13.72], [-3.87, 7.909, 13.73], [1.526, 4.137, 13.726], [-1.24, 5.975, 13.739], [0.538, 8.575, 13.773], [-3.014, 3.536, 13.725], [3.33, 6.559, 13.8], [-0.268, 1.61, 13.749], [-0.755, 3.811, 15.174], [3.734, 4.433, 15.233], [-3.433, 5.708, 15.221], [1.924, 1.919, 15.218], [-1.644, 8.228, 15.226], [0.124, 10.774, 15.224], [2.825, 8.854, 15.224], [5.512, 6.964, 15.229], [1.046, 6.33, 15.264], [1.485, 4.127, 16.738], [-1.196, 6.016, 16.741], [5.944, 4.758, 16.743], [-3.869, 7.907, 16.739], [-5.659, 5.385, 16.74], [-2.976, 3.494, 16.741], [0.586, 8.536, 16.767], [-0.302, 1.609, 16.745], [3.272, 6.649, 16.775], [0.143, 10.751, 18.277], [1.925, 1.921, 18.265], [3.706, 4.446, 18.278], [2.817, 8.858, 18.276], [-3.427, 5.704, 18.265], [-1.64, 8.225, 18.274], [5.492, 6.97, 18.278], [-0.75, 3.816, 18.255], [1.033, 6.339, 18.284], [5.941, 4.76, 19.798], [-0.305, 1.607, 19.794], [1.479, 4.129, 19.786], [0.587, 8.546, 19.806], [-5.656, 5.391, 19.794], [-3.871, 7.913, 19.782], [3.264, 6.653, 19.809], [-2.98, 3.498, 19.795], [-1.197, 6.021, 19.794], [0.139, 10.758, 21.327], [1.923, 1.927, 21.298], [3.707, 4.446, 21.313], [2.815, 8.862, 21.317], [-3.432, 5.711, 21.303], [-1.646, 8.235, 21.31], [5.49, 6.968, 21.318], [-0.751, 3.814, 21.304], [1.033, 6.339, 21.317]]}, "structure_relaxed_in_r2scan": {"lattice_angstrom": [[8.028, 5.676, 0.0], [-8.028, 5.676, 0.0], [0.872, 1.275, 39.516]], "species": ["Ru", "Ru", "Ru", "Ru", "Ru", "Ru", "Ru", "Ru", "Ru", "Ti", "Ti", "Ti", "Ti", "Ti", "Ti", "Ti", "Ti", "Ti", "Ru", "Ru", "Ru", "Ru", "Ru", "Ru", "Ru", "Ru", "Ru", "Al", "Al", "As", "Al", "Al", "Al", "As", "As", "As", "As", "As", "As", "As", "Al", "Al", "Al", "Al", "Al", "Al", "Al", "Al", "As", "As", "As", "As", "Al", "As", "Al", "As", "Al", "As", "Al", "As", "Al", "As", "Al", "As", "Al", "As", "Al", "As", "Al", "As", "Al", "As", "Al", "As", "Al", "As", "Al", "As", "Al", "As", "Al", "As", "Al", "As", "Al", "As", "Al", "As", "Al", "As", "Al", "As", "Al", "As", "Al", "As", "Al", "As", "Al", "As", "Al", "As", "Al", "As", "Al", "As", "Al", "As", "As", "As", "As", "As", "Al", "Al", "Al", "Al", "Al", "Al", "Al", "Al", "As", "As", "As", "As", "As", "As", "As", "Al", "Al", "Al", "As", "Al", "Al", "Ru", "Ru", "Ru", "Ru", "Ru", "Ru", "Ru", "Ru", "Ru", "Ti", "Ti", "Ti", "Ti", "Ti", "Ti", "Ti", "Ti", "Ti", "Ru", "Ru", "Ru", "Ru", "Ru", "Ru", "Ru", "Ru", "Ru", "Ti", "Ti", "Ti", "Ti", "Ti", "Ti", "Ti", "Ti", "Ti", "Ru", "Ru", "Ru", "Ru", "Ru", "Ru", "Ru", "Ru", "Ru", "Ti", "Ti", "Ti", "Ti", "Ti", "Ti", "Ti", "Ti", "Ti"], "cartesian_positions_angstrom": [[-4.741, 6.636, -16.766], [-0.283, 7.274, -16.75], [0.606, 2.844, -16.76], [-2.952, 9.154, -16.739], [2.388, 5.373, -16.748], [4.178, 7.891, -16.756], [-2.066, 4.741, -16.761], [6.848, 6.002, -16.736], [1.506, 9.782, -16.742], [-6.96, 6.31, -15.293], [-2.498, 6.938, -15.259], [0.137, 5.091, -15.212], [2.84, 3.164, -15.24], [-1.626, 2.535, -15.255], [1.945, 7.57, -15.244], [4.614, 5.697, -15.218], [-4.278, 4.406, -15.217], [-0.741, 9.458, -15.151], [-0.245, 7.245, -13.76], [-4.68, 6.545, -13.801], [-3.006, 9.215, -13.717], [0.554, 2.9, -13.771], [6.805, 5.943, -13.701], [1.519, 9.812, -13.722], [4.168, 7.888, -13.746], [2.353, 5.323, -13.732], [-2.066, 4.723, -13.736], [-6.981, 6.418, -12.508], [-2.519, 7.082, -12.412], [4.474, 5.623, -12.395], [1.962, 7.638, -12.373], [2.824, 2.945, -12.377], [-1.6, 2.487, -12.341], [0.144, 4.948, -12.329], [-4.24, 4.439, -12.29], [-0.493, 9.628, -12.149], [-5.959, 7.161, -10.164], [-2.078, 6.926, -9.995], [2.005, 7.136, -9.979], [-1.879, 1.665, -9.979], [-4.093, 5.532, -10.011], [4.138, 5.936, -9.957], [0.026, 5.685, -9.974], [-0.142, 11.294, -10.104], [-2.039, 8.487, -8.08], [2.003, 2.82, -8.052], [1.973, 8.532, -8.0], [-1.975, 2.917, -7.943], [4.023, 4.274, -8.106], [-0.028, 9.936, -8.05], [0.044, 4.261, -7.995], [-4.048, 4.217, -7.969], [-4.014, 5.676, -6.021], [2.007, 7.095, -6.021], [0.0, 0.0, -6.021], [-2.007, 7.095, -6.021], [0.0, 5.676, -6.021], [-2.007, 1.419, -6.021], [4.014, 5.676, -6.021], [2.007, 1.419, -6.021], [-2.007, 8.514, -4.014], [-4.014, 4.257, -4.014], [2.007, 2.838, -4.014], [0.0, 9.934, -4.014], [2.007, 8.514, -4.014], [0.0, 4.257, -4.014], [-2.007, 2.838, -4.014], [4.014, 4.257, -4.014], [0.0, 0.0, -2.007], [-2.007, 7.095, -2.007], [4.014, 5.676, -2.007], [2.007, 1.419, -2.007], [-4.014, 5.676, -2.007], [2.007, 7.095, -2.007], [0.0, 5.676, -2.007], [-2.007, 1.419, -2.007], [2.007, 2.838, 0.0], [0.0, 9.934, 0.0], [-2.007, 2.838, 0.0], [4.014, 4.257, 0.0], [-2.007, 8.514, 0.0], [-4.014, 4.257, 0.0], [2.007, 8.514, 0.0], [0.0, 4.257, 0.0], [4.014, 5.676, 2.007], [2.007, 1.419, 2.007], [0.0, 5.676, 2.007], [-2.007, 1.419, 2.007], [0.0, 0.0, 2.007], [-2.007, 7.095, 2.007], [-4.014, 5.676, 2.007], [2.007, 7.095, 2.007], [-2.007, 2.838, 4.014], [4.014, 4.257, 4.014], [2.007, 8.514, 4.014], [0.0, 4.257, 4.014], [2.007, 2.838, 4.014], [0.0, 9.934, 4.014], [-2.007, 8.514, 4.014], [-4.014, 4.257, 4.014], [0.0, 5.676, 6.021], [-2.007, 1.419, 6.021], [-4.014, 5.676, 6.021], [2.007, 7.095, 6.021], [4.014, 5.676, 6.021], [2.007, 1.419, 6.021], [0.0, 0.0, 6.021], [-2.007, 7.095, 6.021], [3.976, 4.219, 7.972], [0.039, 9.939, 7.998], [-0.033, 4.26, 8.051], [-4.009, 4.276, 8.108], [-1.98, 8.594, 7.945], [1.969, 2.856, 8.002], [1.998, 8.498, 8.053], [-2.044, 2.81, 8.082], [-0.147, 5.622, 10.103], [0.018, 11.362, 9.981], [-3.898, 5.937, 9.962], [3.927, 5.534, 10.016], [-1.888, 7.342, 9.983], [-6.031, 7.138, 9.984], [5.942, 6.929, 10.004], [2.061, 7.164, 10.168], [-0.503, 3.964, 12.153], [3.774, 4.446, 12.301], [0.131, 10.632, 12.341], [-1.613, 8.166, 12.347], [2.809, 8.626, 12.387], [1.948, 1.965, 12.381], [-3.569, 5.628, 12.404], [5.494, 7.088, 12.422], [1.032, 6.425, 12.513], [5.947, 4.729, 13.743], [-5.689, 5.331, 13.745], [-3.873, 7.894, 13.753], [1.503, 4.143, 13.727], [-1.236, 5.947, 13.711], [0.541, 8.582, 13.779], [-3.025, 3.545, 13.728], [3.332, 6.552, 13.812], [-0.259, 1.571, 13.774], [-0.758, 3.787, 15.163], [3.735, 4.413, 15.226], [-3.43, 5.704, 15.229], [1.929, 1.901, 15.255], [-1.643, 8.22, 15.263], [0.122, 10.775, 15.228], [2.826, 8.849, 15.254], [5.514, 6.945, 15.272], [1.052, 6.318, 15.302], [1.488, 4.116, 16.75], [-1.196, 6.011, 16.745], [5.946, 4.752, 16.771], [-3.866, 7.9, 16.762], [-5.657, 5.382, 16.765], [-2.968, 3.488, 16.751], [0.59, 8.531, 16.77], [-0.3, 1.605, 16.768], [3.27, 6.646, 16.778], [0.147, 10.746, 18.269], [1.93, 1.917, 18.26], [3.711, 4.439, 18.258], [2.822, 8.853, 18.265], [-3.424, 5.7, 18.252], [-1.634, 8.22, 18.266], [5.496, 6.967, 18.275], [-0.747, 3.81, 18.231], [1.035, 6.334, 18.276], [5.943, 4.756, 19.772], [-0.301, 1.605, 19.77], [1.482, 4.127, 19.756], [0.591, 8.544, 19.771], [-5.653, 5.387, 19.769], [-3.867, 7.909, 19.758], [3.268, 6.648, 19.773], [-2.976, 3.495, 19.76], [-1.192, 6.017, 19.757], [0.144, 10.75, 21.299], [1.926, 1.92, 21.253], [3.714, 4.44, 21.268], [2.82, 8.857, 21.268], [-3.426, 5.702, 21.267], [-1.642, 8.231, 21.262], [5.495, 6.964, 21.281], [-0.745, 3.808, 21.254], [1.038, 6.334, 21.275]]}}], "notes_on_the_results": {"notes": ["the search could add or remove atoms at the chemical potentials given, as if from a reservoir, and the interface energy includes what that gained; had the two crystals been their only source, with pure elements left over, the same cells would give 2.17 J/m², or less if those elements reacted in turn"]}, "run_times": ["structure search with the learned potential PET-MAD, 6 runs (95 to 261 atoms): 405 to 1,075 s each on 16 vCPUs (AMD EPYC, Intel Xeon).", "r²SCAN relaxation in our DFT code (261 atoms): 337 s on 60 vCPUs (AMD EPYC).", "r²SCAN single point in our DFT code (261 atoms): 650 s on 60 vCPUs (AMD EPYC).", "r²SCAN relaxation in our DFT code (187 atoms): 235 s on 16 vCPUs (Intel Xeon).", "r²SCAN single point in our DFT code (187 atoms): 236 s on 60 vCPUs (AMD EPYC)."]}